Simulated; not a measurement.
{"material": "amorphous Si₇₉C₂₁ at 2.414 g/cm³", "family": "covalent amorphous films", "design": {"base": "Si", "second": "C", "second_percent": 21, "third": null, "third_percent": 0, "fourth": null, "fourth_percent": 0, "packing": 100}, "nominal_atomic_percent": {"C": 21.0, "Si": 79.0}, "method": "One cell of this glass, which learned potentials quenched from the melt and DFT then relaxed. One cell's values scatter about the glass's. Springs hindered gas molecules from forming while it was hot, and where there is Si they also hinder any O from bonding to C or H. The density is an input. So fast a quench leaves far more dangling bonds than a real film has, and the composition may really crystallise or unmix. VASP then calculated the cells in r²SCAN+rVV10 at one k-point, without spin. A learned potential proposes how the ions follow a strain or a field, and directions in which it slides are pinned. That can leave one cell's modulus a fifth too high. The moduli are Voigt's averages, an upper bound. Neighbours are counted within 0.4 Å of the sum of their covalent radii but not across four-membered rings, and their means are over the atoms other than hydrogen. The mean bond length averages each kind of bond's median, and leaves out bonds to hydrogen. The formation energy is from the elements' crystals and molecules, with no correction. The electrons' responses are plain r²SCAN's. The spectrum is of independent electrons on a finer mesh, with the empty bands raised by HSE06's shift. The index is at 633 nm, from ε∞ in a finite field, with that spectrum's dispersion.", "check_against_measurements": {"summary": "Against measurements on deposited films, at their measured densities, this method's mean error, and its root-mean-square error in a change, were: Young's modulus 15% high and 31% (9 cases, and 4 with no value); index 31% high and 76% (10 cases, and 7 with no value); dielectric constant κ 4% low and 23% (13 cases, and 1 with no value). Over amorphous materials of all sorts, they were 1% high and 2% for 50 bond lengths, and 1% high and 13% for 53 coordination numbers. The index did no better than predicting no change. No formation energy or thermal conductivity was compared.", "properties": {"Young's modulus": {"bar": "missed, with an error in a change of 31%, against a bar of 22% and 143% for predicting no change", "least_change_taken_as_resolved": "37%"}, "dielectric constant κ": {"bar": "missed, with an error in a change of 23%, against a bar of 15% and 40% for predicting no change", "least_change_taken_as_resolved": "27%"}, "mean bond length": {"bar": "missed, with an error in a change of 2.7% among films, against a bar of 2% and 22% for predicting no change", "least_change_taken_as_resolved": "4%"}, "mean coordination number": {"bar": "missed, with an error in a change of 13% (15% among films), against a bar of 10% and 69% for predicting no change", "least_change_taken_as_resolved": "17%"}}, "failed": {"refractive index": "an error in a change of 76%, against a bar of 3.5% and 18% for predicting no change"}}, "atoms_in_the_cell": {"C": 21, "Si": 79}, "density_g_per_cm3": 2.414, "youngs_modulus_gpa": 134.959, "mean_coordination": 3.9, "mean_bond_length_angstrom": 2.189, "formation_energy_ev_per_atom": 0.262, "pressure_gpa": -3.265, "bulk_modulus_gpa": 77.839, "shear_modulus_gpa": 55.721, "failures": [], "structure_from_the_learned_potential": {"cubic_cell_side_angstrom": 11.934, "positions_angstrom": {"C": [[1.365, 8.96, 8.272], [4.995, 5.569, 2.287], [4.154, 5.597, 5.238], [5.853, 8.341, 5.554], [1.967, 5.094, 3.375], [2.304, 5.001, 0.681], [1.597, 7.14, 5.888], [1.681, 5.812, 8.651], [1.438, 7.503, 11.083], [4.045, 7.881, 0.435], [6.73, 5.75, 6.773], [6.167, 8.525, 2.487], [3.866, 2.392, 5.101], [11.05, 5.322, 6.77], [4.085, 7.372, 7.782], [4.234, 4.166, 7.835], [3.951, 2.74, 2.263], [1.648, 4.018, 6.253], [3.192, 9.822, 5.906], [3.408, 7.912, 3.467], [4.247, 5.799, 10.5]], "Si": [[5.248, 7.383, 10.943], [6.486, 5.084, 1.169], [10.328, 9.387, 10.231], [7.974, 0.758, 8.596], [3.043, 1.737, 10.77], [4.371, 9.148, 4.62], [10.794, 7.54, 3.858], [1.32, 7.487, 9.35], [0.646, 1.863, 3.607], [5.221, 8.522, 8.831], [10.825, 5.314, 4.855], [8.495, 3.951, 2.03], [3.036, 11.213, 10.674], [3.429, 2.589, 8.54], [9.734, 0.063, 5.293], [6.142, 4.132, 7.613], [10.698, 4.238, 1.05], [4.358, 11.125, 6.802], [2.863, 6.532, 11.673], [0.206, 2.366, 1.321], [9.094, 2.326, 5.824], [10.333, 6.629, 7.879], [7.32, 6.879, 11.912], [8.962, 8.935, 3.377], [5.333, 4.278, 11.211], [0.226, 8.437, 5.49], [8.172, 10.989, 6.851], [5.446, 4.977, 3.995], [9.174, 2.76, 9.186], [3.43, 1.254, 6.589], [6.435, 0.257, 3.248], [3.372, 4.546, 2.155], [0.895, 4.035, 4.512], [6.935, 1.986, 6.828], [0.161, 7.751, 1.923], [6.36, 0.9, 0.484], [2.696, 6.49, 4.448], [10.656, 5.888, 10.194], [1.607, 10.182, 4.755], [11.342, 0.643, 0.013], [6.318, 11.917, 5.706], [4.559, 2.346, 0.48], [8.301, 6.038, 10.006], [10.129, 2.597, 11.274], [1.463, 10.756, 8.929], [1.007, 5.641, 6.895], [0.973, 2.896, 7.708], [2.623, 8.349, 6.97], [1.607, 3.522, 11.626], [4.817, 10.787, 9.195], [11.369, 8.766, 7.814], [0.891, 5.535, 1.839], [8.395, 10.259, 11.578], [1.251, 0.6, 7.184], [11.616, 7.718, 11.493], [7.182, 4.007, 9.689], [8.379, 1.968, 0.792], [5.282, 2.551, 3.726], [5.166, 6.754, 6.351], [8.758, 11.318, 3.277], [2.924, 1.876, 3.564], [8.93, 4.111, 4.315], [3.507, 4.044, 6.074], [7.951, 6.847, 7.767], [3.603, 5.74, 8.721], [6.795, 11.627, 10.374], [11.486, 11.323, 10.06], [2.078, 9.047, 2.644], [0.174, 0.099, 5.16], [7.027, 7.953, 4.137], [7.724, 8.658, 1.355], [9.442, 11.849, 1.11], [3.495, 9.697, 0.817], [10.552, 3.51, 7.35], [0.644, 4.484, 9.621], [4.69, 7.418, 2.137], [7.378, 5.685, 4.972], [5.194, 10.203, 2.675], [6.939, 8.89, 7.112]]}}, "structure_relaxed_by_dft": {"cubic_cell_side_angstrom": 11.934, "positions_angstrom": {"C": [[1.289, 8.956, 8.26], [4.998, 5.547, 2.31], [4.13, 5.565, 5.276], [5.852, 8.334, 5.576], [1.964, 5.082, 3.373], [2.3, 4.992, 0.661], [1.591, 7.129, 5.881], [1.684, 5.806, 8.659], [1.531, 7.599, 11.07], [4.073, 7.879, 0.446], [6.741, 5.771, 6.801], [6.175, 8.496, 2.52], [3.844, 2.401, 5.108], [11.001, 5.35, 6.751], [4.071, 7.369, 7.811], [4.233, 4.135, 7.869], [3.929, 2.732, 2.262], [1.588, 3.987, 6.289], [3.186, 9.811, 5.923], [3.41, 7.897, 3.478], [4.281, 5.786, 10.511]], "Si": [[5.284, 7.378, 10.964], [6.493, 5.068, 1.175], [10.353, 9.449, 10.306], [7.951, 0.757, 8.607], [3.03, 1.693, 10.757], [4.373, 9.138, 4.63], [10.816, 7.535, 3.802], [1.382, 7.498, 9.352], [0.58, 1.83, 3.617], [5.222, 8.523, 8.864], [10.8, 5.325, 4.838], [8.515, 3.936, 2.018], [2.991, 11.173, 10.669], [3.884, 2.426, 8.589], [9.764, 0.054, 5.319], [6.156, 4.139, 7.6], [10.755, 4.236, 1.11], [4.374, 11.106, 6.796], [2.889, 6.533, 11.676], [0.175, 2.3, 1.277], [9.004, 2.32, 5.804], [10.33, 6.678, 7.867], [7.34, 6.866, 0.006], [8.976, 8.926, 3.379], [5.339, 4.275, 11.226], [0.227, 8.428, 5.446], [8.162, 11.005, 6.855], [5.437, 4.948, 4.028], [9.129, 2.745, 9.213], [3.494, 1.248, 6.599], [6.492, 0.207, 3.127], [3.371, 4.554, 2.133], [0.87, 4.032, 4.523], [6.855, 1.968, 6.827], [0.226, 7.751, 1.895], [6.382, 0.942, 0.528], [2.692, 6.476, 4.452], [10.676, 5.89, 10.16], [1.612, 10.181, 4.769], [11.41, 0.628, 11.802], [6.326, 11.899, 5.636], [4.547, 2.346, 0.463], [8.312, 6.025, 10.038], [10.183, 2.65, 11.275], [1.336, 10.738, 9.004], [0.984, 5.643, 6.9], [0.681, 2.903, 7.658], [2.608, 8.334, 6.981], [1.607, 3.51, 11.595], [4.804, 10.788, 9.213], [11.332, 8.786, 7.689], [0.881, 5.516, 1.824], [8.378, 10.237, 11.588], [1.332, 0.664, 7.315], [11.671, 7.724, 11.474], [7.162, 3.994, 9.695], [8.424, 1.964, 0.765], [5.295, 2.55, 3.726], [5.156, 6.746, 6.376], [8.861, 11.296, 3.243], [2.811, 2.146, 3.593], [8.896, 4.11, 4.308], [3.455, 4.025, 6.131], [7.96, 6.88, 7.811], [3.605, 5.722, 8.745], [6.779, 11.634, 10.404], [11.182, 11.516, 9.716], [2.109, 9.086, 2.646], [0.237, 0.116, 5.267], [7.044, 7.955, 4.167], [7.724, 8.654, 1.365], [9.518, 11.848, 1.054], [3.521, 9.701, 0.813], [10.396, 3.533, 7.308], [0.658, 4.449, 9.592], [4.702, 7.397, 2.15], [7.367, 5.706, 4.975], [5.212, 10.182, 2.676], [6.931, 8.905, 7.132]]}}, "run_times": ["melt and quenches on learned NEPs in LAMMPS, and an anneal on PET-MAD-S 1.6, 6 runs (100 atoms): 2,716 to 4,899 s each on 4 vCPUs (AMD EPYC).", "r²SCAN+rVV10 relaxation in VASP, 6 runs (100 atoms): 357 to 1,135 s each on 16 vCPUs (AMD EPYC, Intel Xeon).", "r²SCAN response to a field in VASP, with no result, 2 runs: 71 to 100 s each on 16 vCPUs (AMD EPYC).", "r²SCAN+rVV10 elastic constants in VASP, 6 runs (100 atoms): 711 to 1,184 s each on 16 vCPUs (AMD EPYC, Intel Xeon).", "HSE06 levels in VASP, 4 runs (100 atoms): 75 to 104 s each on 16 vCPUs (AMD EPYC).", "r²SCAN optical spectrum in VASP, 4 runs (100 atoms): 387 to 785 s each on 16 vCPUs (AMD EPYC, Intel Xeon).", "r²SCAN response to a field in VASP, 2 runs (100 atoms): 1,871 to 2,325 s each on 16 vCPUs (AMD EPYC).", "r²SCAN+rVV10 force constants in VASP, 2 runs (100 atoms): 683 to 717 s each on 16 vCPUs (AMD EPYC)."]}